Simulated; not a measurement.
{"property": "local vibrational modes of a defect", "host": "germanium", "formula": "Ge", "defect": "B on a site of Ge paired with an interstitial H", "symbol": "B_Ge–H_i", "charge": "0", "space_group_of_the_host": "Fd-3m", "series": ["Local modes of an interstitial H paired with another defect, in germanium", "Local modes of B_Ge–H_i in germanium, by charge", "Local modes of B_Ge–H_i(0) across hosts"], "method": "Every value is calculated by DFT, and not measured, in the plane-wave PAW program VASP 6.6.1, and is in the meta-GGA r²SCAN unless it's under another method's name. The cell has 64 sites, on the measured lattice (at 298 K, doi:10.1107/S0021889875010965), with a shifted 2×2×2 k-mesh, a cutoff of 500 eV and the PAW files B_GW, Ge_d and H_GW. Each run began with a rough one in PBEsol. The form and spin that it starts from were the lowest at this charge in HSE06, in a search of many sites, shapes and spins in our DFT code, on an earlier build, in which this charge is stable for some Fermi levels. That leaves out states whose carrier spreads into the host's bands. Such a search misses a lower form in about 4% of cases. r²SCAN relaxed that start, and moved each light atom (H#2 and B#1) by ±0.02 Å along three axes. The other force constants began as the perfect supercell's in r²SCAN, with guessed springs for new bonds. Those that a local mode needs were then calculated, by further moves along it, until at least 95% of it lay along calculated moves. That analysis is by our own code. To compare methods, r²SCAN, the screened hybrid HSE06 and the GGAs PBEsol and RPBE were each set to relax the defect in a cell of 64 sites with one k-point, and to move it there along the highest of those modes, up to three (only the highest of a degenerate set), allowing for a small change in their shape. All keep that one lattice. Each method's own would change its values. A stretch's anharmonic levels solve Schrödinger's equation on r²SCAN's curve along that mode alone. That leaves out its coupling to bends, rotation and the neighbours' own motion, which matters most for H between two atoms or in a strong hydrogen bond. There is no dispersion term, spin–orbit coupling, temperature or zero-point expansion of the lattice.", "lab_check": "For modes of H, r²SCAN passed a check against 43 measured lines, mostly stretches, in Si, Ge, III–V and II–VI compounds and oxides. Taking the anharmonic fundamental where one is given, it was 3.3% off on average and 12% at worst, and its changes between defects in one host were 15% off, with the right sign in all 61 that were over 3%. Ten of those stretches have only a harmonic value, which was 5% too high on average. With the same anharmonic shifts, HSE06 was about 4% off (mostly too high), PBEsol 6% (mostly too low) and RPBE 3%. For modes of heavier atoms, r²SCAN passed a check against 45 measured lines in semiconductors, with none in an oxide. It found no mode for one. Its harmonic values of the rest were 2.0% off on average and 9% at worst, and its changes between defects in one host were 8% off, with the right sign in 269 of the 270 that were over 3%. HSE06 was about 2% off, and PBEsol and RPBE 3 to 4% too low. Over both H and heavier atoms, 45 isotope shifts were 4.6% off. Most of the measured lines were read in abstracts, reviews and tables, and no mode in a gap of the host's bands was among them.", "known_error": "No larger cell was tried in this host. In silicon, a cell of this size with this k-mesh mostly gave wavenumbers up to 3% lower than one of 216 sites, and another structure for H beside Pt or Ag. Harder PAW files at 950 eV changed 115 defects' modes by 0.5% on average and 7% at most. Moving every atom changed three defects' by at most 0.2%. A mode near a band's edge can count as local in one cell and not in another, and one can be missed if it's weakly localised, above all in a gap, or if it lies mostly on a displaced neighbour. Under 1,000 cm⁻¹ HSE06's values, which come from its forces, are now and then rough. ", "definitions": "A local mode here lies outside the perfect crystal's phonon bands (over 1% above their top, or in a gap and 2.5% clear of them), and has at least 30% of its kinetic energy on the light atoms and their neighbours. The defect's other atoms may have modes of their own, which are given apart, and only where they were calculated and lie over 2% above the bands. The point group is that of the atoms within about 3 Å of the defect, to 0.05 Å. Modes that it makes degenerate are given as one, at their mean, since the cell's shape and its k-points can split them, and can lower the point group too. Wavenumbers are harmonic unless they're called anharmonic, and are for each element's commonest isotope. Whether a mode shows in infrared absorption or Raman scattering isn't calculated. A light atom's force constants and own wavenumbers are with every other atom held, along its three principal axes, and aren't lines of a spectrum. Its quartiles are those of the wavenumbers among which its kinetic energy along that axis is shared once all atoms move. Inside the host's bands these are rough, since they rest mostly on the perfect crystal's force constants, and are no sharp lines. A small v is a vacancy.", "notes": ["HSE06 has no value for a mode that may mix strongly with others in that method, or that it found unstable.", "PBEsol has no value for a mode that may mix strongly with others in that method, or that it found unstable.", "RPBE has no value for a mode that may mix strongly with others in that method, or that it found unstable."], "structure_in_r²SCAN": {"shape": "One B lies on a 4-fold site of Ge, with 1 H at 1.31 Å and 3 Ge at 2.13 Å. One H lies between the sites, with 1 B at 1.31 Å and 1 Ge at 1.74 Å. Those two atoms are 1.31 Å apart.", "point_group": "C3v", "atoms_Å": {"B#1": "0.000 0.000 0.000", "H#2": "-0.758 0.753 -0.753", "Ge#3": "-1.757 1.758 -1.758", "Ge#4": "-1.390 -1.140 1.140", "Ge#5": "1.139 1.390 1.139", "Ge#6": "1.139 -1.139 -1.390"}, "largest_force_left_eV/Å": 0.01}, "electrons_in_r²SCAN": {"net_spin_μB": 0, "least_gap_within_one_spin_at_the_k_point_eV": 0.84, "energies_of_other_net_spins_above_it_unrelaxed_with_64_sites_and_one_k_point_eV": {"2 μB": 0.77}}, "top_of_the_host's_phonon_bands_in_r²SCAN": "297 cm⁻¹, from the force constants of a perfect cell of 216 sites.", "local_modes": [{"r²SCAN_wavenumber_cm⁻¹": 1890, "degeneracy": 1, "lies": "537% above the host's phonon bands", "motion": "It mainly stretches B#1–H#2.", "shares_of_its_kinetic_energy": {"H#2": 0.97, "B#1": 0.03}, "moves_for_a_longest_of_1": {"B#1": "0.03 -0.03 0.03", "H#2": "-0.58 0.58 -0.58"}, "changes_of_bonds_with_those_moves": {"B#1–H#2": 1.05, "H#2–Ge#3": -1.0}, "direction_of_H#2's_move": "0° from a ⟨111⟩ direction", "isotopes_in_r²SCAN": [{"change": "D in place of H at H#2", "wavenumber_cm⁻¹": 1359, "shift_cm⁻¹": -530.8, "ratio_of_H's_to_D's": 1.39}, {"change": "¹⁰B in place of ¹¹B at B#1", "wavenumber_cm⁻¹": 1893, "shift_cm⁻¹": 2.9}], "anharmonic_in_r²SCAN": {"fundamental_cm⁻¹": "not given, as the stretch pulls on the neighbours too hard for one coordinate to describe it, which makes its harmonic value rough too", "change_in_B#1–H#2_in_Å_and_energy_in_eV": ["-0.351 1.410", "-0.176 0.247", "0.000 0.000", "0.176 0.169", "0.351 0.708", "0.527 1.938"]}, "by_method_with_64_sites_and_one_k_point_cm⁻¹": {"r²SCAN": 1892, "HSE06": 1964, "PBEsol": 1903, "RPBE": 1966}, "methods'_range_as_%_of_their_mean": 3.8}, {"r²SCAN_wavenumber_cm⁻¹": 578, "degeneracy": 2, "split_in_this_cell_into_cm⁻¹": [579, 578], "lies": "95% above the host's phonon bands", "shares_of_its_kinetic_energy": {"B#1": 0.86, "H#2": 0.09}, "isotopes_in_r²SCAN": [{"change": "D in place of H at H#2", "wavenumber_cm⁻¹": 573, "shift_cm⁻¹": -5.7, "ratio_of_H's_to_D's": 1.01}, {"change": "¹⁰B in place of ¹¹B at B#1", "wavenumber_cm⁻¹": 603, "shift_cm⁻¹": 24.5}], "by_method_with_64_sites_and_one_k_point_cm⁻¹": {"r²SCAN": 601, "HSE06": 611, "PBEsol": 595, "RPBE": 607}, "methods'_range_as_%_of_their_mean": 2.6}, {"r²SCAN_wavenumber_cm⁻¹": 509, "degeneracy": 1, "lies": "72% above the host's phonon bands", "shares_of_its_kinetic_energy": {"B#1": 0.9, "H#2": 0.03, "Ge#3": 0.03}, "moves_for_a_longest_of_1": {"B#1": "0.55 -0.59 0.60", "H#2": "0.11 -0.42 0.47", "Ge#3": "-0.04 0.04 -0.04"}, "changes_of_bonds_with_those_moves": {"B#1–H#2": 0.43, "H#2–Ge#3": 0.64, "B#1–Ge#5": -0.26, "B#1–Ge#6": -0.25, "B#1–Ge#4": -0.32}, "direction_of_B#1's_move": "2° from a ⟨111⟩ direction", "isotopes_in_r²SCAN": [{"change": "D in place of H at H#2", "wavenumber_cm⁻¹": 502, "shift_cm⁻¹": -7.5, "ratio_of_H's_to_D's": 1.015}, {"change": "¹⁰B in place of ¹¹B at B#1", "wavenumber_cm⁻¹": 532, "shift_cm⁻¹": 22.4}], "note": "In a cell of 64 sites with one k-point it changed its shape, or by over 6%, so its value is less sure, and the methods aren't compared on it."}, {"r²SCAN_wavenumber_cm⁻¹": 488, "degeneracy": 2, "split_in_this_cell_into_cm⁻¹": [490, 486], "lies": "64% above the host's phonon bands", "motion": "H#2 moves across its bond to B#1: a bend, or wag.", "shares_of_its_kinetic_energy": {"H#2": 0.89, "B#1": 0.07}, "isotopes_in_r²SCAN": [{"change": "D in place of H at H#2", "wavenumber_cm⁻¹": 354, "shift_cm⁻¹": -133.4, "ratio_of_H's_to_D's": 1.377}, {"change": "¹⁰B in place of ¹¹B at B#1", "wavenumber_cm⁻¹": 489, "shift_cm⁻¹": 1.3}]}], "light_atoms_in_r²SCAN": [{"atom": "H#2", "neighbours_Å": {"B#1": 1.308, "Ge#3": 1.737}, "angle_between_them_°": 180, "principal_axes": [{"axis": "-0.58 0.58 -0.58", "force_constant_eV/Å²": 12.8, "own_wavenumber_cm⁻¹": 1862, "quartiles_cm⁻¹": [1890, 1890, 1890]}, {"axis": "0.18 0.78 0.60", "force_constant_eV/Å²": 0.9, "own_wavenumber_cm⁻¹": 493, "quartiles_cm⁻¹": [490, 490, 490]}, {"axis": "0.79 0.24 -0.56", "force_constant_eV/Å²": 0.88, "own_wavenumber_cm⁻¹": 488, "quartiles_cm⁻¹": [490, 490, 490]}], "harmonic_zero_point_energy_saved_by_D_meV": 51}, {"atom": "B#1", "neighbours_Å": {"H#2": 1.308, "Ge#5": 2.128, "Ge#6": 2.128, "Ge#4": 2.128}, "principal_axes": [{"axis": "-0.59 0.57 -0.57", "force_constant_eV/Å²": 14.1, "own_wavenumber_cm⁻¹": 590, "quartiles_cm⁻¹": [510, 510, 510]}, {"axis": "0.13 0.77 0.63", "force_constant_eV/Å²": 12.3, "own_wavenumber_cm⁻¹": 552, "quartiles_cm⁻¹": [580, 580, 580]}, {"axis": "0.79 0.30 -0.53", "force_constant_eV/Å²": 12.3, "own_wavenumber_cm⁻¹": 552, "quartiles_cm⁻¹": [580, 580, 580]}]}], "bonds_by_method_with_64_sites_and_one_k_point_Å": {"B#1–H#2": {"r²SCAN": 1.3, "HSE06": 1.294, "PBEsol": 1.298, "RPBE": 1.284}}, "host_crystal": {"primitive_cell_Å": ["0.0000 2.8289 -2.8289", "-2.8285 -2.8288 0.0000", "0.0000 2.8289 2.8289"], "supercell_matrices": {"64 sites": [[2, 4, 2], [2, 0, 2], [2, 0, -2]]}}, "run_times": ["r²SCAN relaxation, force constants and local modes, in VASP, in the small cell, on a 2×2×2 k-mesh (65 atoms): 7,067 s on 32 vCPUs (Intel Xeon).", "r²SCAN relaxation and displacements, in VASP, in the small cell (65 atoms): 2,199 s on 16 vCPUs (AMD EPYC).", "HSE06 relaxation and displacements, in VASP, in the small cell (65 atoms): 3,926 s on 32 vCPUs (AMD EPYC).", "PBEsol relaxation and displacements, in VASP, in the small cell (65 atoms): 889 s on 16 vCPUs (Intel Xeon).", "RPBE relaxation and displacements, in VASP, in the small cell (65 atoms): 747 s on 16 vCPUs (AMD EPYC).", "r²SCAN single point at another spin, in VASP, in the small cell (65 atoms): 150 s on 32 vCPUs (AMD EPYC)."]}